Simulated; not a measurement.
{"formula": "In2Se3", "space_group": "Imm2", "property": "lattice thermal conductivity", "of": {"temperature_K": 300}, "method": {"name": "the phonons' Boltzmann equation with three-phonon, four-phonon and isotope scattering, and wave-like tunnelling between branches, on forces from r²SCAN+rVV10", "program": "The DFT code, phono3py 4.13 and FourPhonon 1.3, with our own scripts for the force constants", "known_error": "In our test of r²SCAN near 300 K on 44 crystals that are bonded in three dimensions, it lay typically 13% above single crystals' measured values and 50% above polycrystals', and one in ten was off by a factor of 2."}, "notes": ["The conductivity is a mean over directions, for the perfect lattice as it is at 0 K, whether or not that survives to this temperature.", "The force constants were fitted to the forces in 218 randomly displaced supercells, with Born charges found by perturbation theory with r²SCAN.", "The strongest bonds set the cubic forces' share, which says little of a loosely held atom.", "The carriers' medians are weighted by the heat that each mode carries, and that of the free path needn't be the product of the other two. These medians follow whichever modes still carry the heat, so more scattering can raise them.", "The carriers' speed along a direction is only its part that way, and the figures that name no direction are of the mean.", "Branches are counted from the lowest at each wavevector.", "The phonons' mesh has 2,210 wavevectors, and a listed mode's share of the heat is that of all its equivalent wavevectors together. The modes nearest Γ also stand for the longer waves that the mesh misses, so their shares, and those of the lowest frequencies, depend on the mesh. The four-phonon rates are sampled at random, so the lifetime and share of a mode that is scattered mostly that way can be far off.", "Tunnelling between branches is in the conductivity, and is left out of the shares of the heat and of the medians.", "An element's sites are numbered in the order in which the structure lists them.", "Wavevectors q are in the reciprocal axes of the conventional cell. After ≡ comes the shortest equivalent one."], "caution": "The crystal's structure or ground state is in some doubt; see the notes after the results.", "structure": {"cell": {"a": 4.084, "b": 12.31, "c": 5.777}, "sites": [["In", "4d", 0, 0.1584, 0], ["Se", "2a", 0, 0, 0.2767], ["Se", "4d", 0, 0.3473, 0.2102]], "relaxed_in": "r²SCAN+rVV10", "starting_structure": "a guess, made by putting other elements into another crystal's structure, and relaxing or resizing it with learned potentials"}, "values": {"conductivity_W_per_m_K": 2.6, "conductivity_by_axis_W_per_m_K": {"a": 4.2, "b": 1.7, "c": 1.8}, "isotopically_pure_conductivity_W_per_m_K": 2.6, "conductivity_in_100_nm_grains_W_per_m_K": 2.0, "conductivity_by_axis_within_one_100_nm_grain_W_per_m_K": {"a": 3.4, "b": 1.3, "c": 1.3}, "frequency_below_which_heat_is_carried_in_100_nm_grains_cm-1": {"50%": 43, "90%": 85}, "percent_of_heat_by_the_lowest_three_branches_in_100_nm_grains": 60, "lattice_thermal_diffusivity_mm2_per_s": 1.9, "isochoric_heat_capacity_MJ_per_m3_K": 1.37, "heat_carriers": {"median_free_path_nm": 17, "median_speed_km_per_s": 1.4, "median_lifetime_ps": 14, "percent_of_heat_capacity_that_carries_half_the_heat": 4.0}, "heat_carriers_along_the_best_direction": {"median_speed_km_per_s": 1.3, "median_lifetime_ps": 12, "percent_of_heat_capacity_that_carries_half_the_heat": 3.8}, "heat_carriers_along_the_worst_direction": {"median_speed_km_per_s": 1.1, "median_lifetime_ps": 16, "percent_of_heat_capacity_that_carries_half_the_heat": 0.96}, "frequency_below_which_heat_is_carried_cm-1": {"50%": 37, "90%": 78}, "percent_of_heat_by_frequency_cm-1": {"0 to 20": 22, "20 to 40": 32, "40 to 60": 23, "60 to 80": 14, "80 to 100": 3, "100 to 120": 0, "120 to 140": 0, "140 to 160": 1, "over 160": 5}, "percent_of_heat_by_branch": {"1": 29, "2": 24, "3": 14, "4": 9, "5": 9, "6": 7, "7 to 15": 8}, "modes_that_carry_the_most_heat": [{"branch": 1, "at": "q = (1/17, 1/5, 1/13)", "equivalent_wavevectors": 8, "frequency_cm-1": 11, "speed_km_per_s": 1.6, "lifetime_ps": 80, "percent_of_heat": 1.2}, {"branch": 3, "at": "q = (0, 0, 1/13)", "equivalent_wavevectors": 2, "frequency_cm-1": 12, "speed_km_per_s": 2.6, "lifetime_ps": 100, "percent_of_heat": 1.2}, {"branch": 3, "at": "q = (1/17, 0, 0)", "equivalent_wavevectors": 2, "frequency_cm-1": 17, "speed_km_per_s": 3.4, "lifetime_ps": 49, "percent_of_heat": 1.1}, {"branch": 2, "at": "q = (1/17, 0, 1/13)", "equivalent_wavevectors": 4, "frequency_cm-1": 11, "speed_km_per_s": 1.7, "lifetime_ps": 110, "percent_of_heat": 0.9}, {"branch": 2, "at": "q = (0, 0, 1/13)", "equivalent_wavevectors": 2, "frequency_cm-1": 9, "speed_km_per_s": 2.0, "lifetime_ps": 140, "percent_of_heat": 0.9}, {"branch": 2, "at": "q = (1/17, 1/5, 1/13)", "equivalent_wavevectors": 8, "frequency_cm-1": 19, "speed_km_per_s": 2.1, "lifetime_ps": 35, "percent_of_heat": 0.9}, {"branch": 2, "at": "q = (1/17, 1/5, 0)", "equivalent_wavevectors": 4, "frequency_cm-1": 15, "speed_km_per_s": 2.0, "lifetime_ps": 61, "percent_of_heat": 0.9}, {"branch": 1, "at": "q = (1/17, 0, 1/13)", "equivalent_wavevectors": 4, "frequency_cm-1": 10, "speed_km_per_s": 1.6, "lifetime_ps": 100, "percent_of_heat": 0.8}], "heat_capacity_weighted_anharmonic_linewidth_percent_of_frequency": 1.9, "cubic_forces_at_classical_thermal_displacements_percent_of_harmonic": 20, "four_phonon_percent_of_heat_carrying_phonons_scattering": 28, "tunnelling_percent_of_conductivity": 2}, "measured": ["Measured on In2Se3 (α1, hexagonal): thermal conductivity 1.05 W/(m K) (300 K, lattice part).", "Measured on In2Se3 (β, R-3m): thermal conductivity 60 W/(m K) (in the basal plane, 35 nm thick layer, micro-Raman with FEA).", "Measured on In2Se3 (α): thermal conductivity 1.05 W/(m K) (300 K).", "Measured on In2Se3 (β, R-3m): thermal conductivity 4 W/(m K) (in the basal plane, 5 nm thick layer, micro-Raman with FEA)."], "ground_state": {"method": "r²SCAN+rVV10", "program": "dft", "energy_above_hull_meV_per_atom": 14, "magnetic_order": "none"}, "notes_on_the_results": {"notes": ["The conductivity would be 74% higher without four-phonon scattering, and 4% lower in the relaxation-time approximation. The rise without four-phonon scattering is more than those collisions' share suggests, partly since it rests on modes with little other scattering, which are sampled coarsely.", "Our own correction for the longest sound waves, which phono3py's mesh samples poorly, gives 6% of the conductivity.", "The grains' walls are taken to scatter every phonon. The conductivity in grains includes 0.06 W/(m K) of tunnelling, which was calculated again with the walls' scattering added to the modes' widths. The values by axis within one grain include tunnelling.", "By the fitted force constants, the lowest optical mode at Γ is 32 cm⁻¹, moving the atoms mostly along a, with 87% of its kinetic energy on Se (83% on Se1) and 13% on In; and the lowest mode of the waves that double the cell, at the zone-boundary point q = (0, 0, 1) ≡ (0, 1, 0), is 21 cm⁻¹, moving the atoms mostly along a, with 62% of its kinetic energy on In and 38% on Se (38% on Se2). Under 40 cm⁻¹ the fit can be off by tens of cm⁻¹, and can hide a weak instability. A mode can be low because its atoms are heavy, so these shares needn't show which atom is held most loosely.", "A separate calculation of its harmonic spectrum, by frozen waves, found no imaginary mode at its own wavevectors.", "The remaining notes are on the crystal's structure and ground state.", "The crystal lies 14 meV per atom above another structure of this formula, one built by analogy with a form of In₂S₃, in space group I4_1/amd.", "Another structure of this formula, a measured one (COD 2106380) in space group P6_1, lies 10 meV per atom below the crystal.", "At its size, the gap in r²SCAN+rVV10 is typically 20 to 40% too narrow, by our tests, and can be under half the real one."]}, "run_times": {"this_property": ["Drawing of randomly displaced supercells: 1 s on 4 vCPUs (AMD EPYC).", "r²SCAN+rVV10 single point, 7 runs (30 atoms): from 10 s (2×2×2 k-mesh) to 25 s (3×3×3 k-mesh) on 16 vCPUs (AMD EPYC), summing to 1.9 min.", "r²SCAN+rVV10 single point, 121 runs: from 8 s (30 atoms, 8 k-points) to 17 s (30 atoms, 12 k-points) on 16 vCPUs (AMD EPYC), summing to 22 min.", "r²SCAN+rVV10 single point, 94 runs: from 14 s (20 atoms, 12 k-points) to 29 s (25 atoms, 9 k-points) on 4 vCPUs (AMD EPYC), summing to 32 min.", "r²SCAN DFPT permittivity and Born charges with their ground state (5 atoms, 243 k-points, further k-points of its own for the field's response): 41 s on 16 vCPUs (AMD EPYC).", "phono3py and FourPhonon, phonon Boltzmann transport with three-phonon scattering and randomly sampled four-phonon processes, after a fit of force constants to given forces (5 atoms, 2,210 three-phonon q-points): 3.7 min on 16 vCPUs (Intel Xeon).", "Together these used 9.7 vCPU-hours."]}}